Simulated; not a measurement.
{"formula": "Ca2NiNbO6", "space_group": "P2_1/m", "property": "magnetic moments under pressure", "method": {"name": "r²SCAN+U (U = 2.4 eV on Ni), from cells of slightly less and more volume with the shape and atoms relaxed, at 0 K", "program": "dft", "known_error": "In our tests of r²SCAN on three strongly magnetic metals, the net moment's fall with pressure was within 12% of the measured one in two of them, but three times too small in YFe₂, and in 29 crystals whose d ln m/d ln V was 1 or more, another meta-GGA found no magnetic order in half, and typically differed by a factor of two in the rest."}, "notes": ["The remaining notes are on the crystal's structure and ground state.", "r²SCAN+U can choose the wrong magnetic order, or give one to a crystal that really has none."], "caution": "The crystal's structure or ground state is in some doubt; see the notes after the results.", "values": {"log_moment_slope_with_log_volume": 1.72, "hydrostatic_bulk_modulus_GPa": 157}, "structure": {"cell": {"a": 5.382, "b": 7.686, "c": 5.533, "beta": 90.9}, "sites": [["Ca", "2e", 0.0097, 0.25, 0.4356], ["Ca", "2e", 0.4835, 0.25, 0.9593], ["Ni", "2a", 0, 0, 0], ["Nb", "2d", 0.5, 0, 0.5], ["O", "2e", 0.5891, 0.25, 0.5268], ["O", "2e", 0.9085, 0.25, 0.0253], ["O", "4f", 0.2112, 0.0428, 0.7032], ["O", "4f", 0.2941, 0.0456, 0.2101]], "relaxed_in": "r²SCAN+U (U = 2.4 eV on Ni)", "starting_structure": "a calculated one from the Open Quantum Materials Database"}, "ground_state": {"method": "r²SCAN+U", "program": "dft", "energy_above_hull_meV_per_atom": 44, "magnetic_order": "ferromagnetic", "kind_of_order_is_decided_in_this_method": false}, "notes_on_the_results": {"notes": ["With 2% less and more volume (steps of 0.02 in ln V), and the shape and atoms relaxed, in the same magnetic order, the pressure changes by +3.30 and −2.99 GPa, which is a bulk modulus of 157 GPa. Each 1% of volume changes a by 0.36%, b by 0.25% and c by 0.39%, and the angles too.", "The integral of the spin density's size, which is 0.17 μB per atom, changes by −3.36% when squeezed and by +3.54% when stretched, so d ln m/d ln V is 1.72. The net moment doesn't change.", "The remaining notes are on the crystal's structure and ground state.", "The magnetic order is undecided, since the lowest states are too close to rank with confidence.", "The crystal comes out as a metal with its U, which suits insulators: a U favours moments, and an order of charges or orbitals that would open a gap can be missed."]}, "run_times": {"this_property": ["r²SCAN+U relaxation in a fixed cell, 9 runs (20 atoms, 392 k-points, spin-polarised): from 66 s (2 steps) to 2.0 min (5 steps) on 16 vCPUs (AMD EPYC), summing to 13 min."]}}